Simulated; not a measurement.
{"formula": "La3MnGaSe7", "space_group": "P6_3", "property": "Bader charges", "method": {"name": "r²SCAN+rVV10, with Bader's analysis of the density", "program": "our DFT code", "known_error": "In our tests on over 100 crystals, our DFT code's and VASP's mean charges of an element differed by 0.01 e in the median, and by about 0.3 e at most, in perchlorates, where our DFT code's match a calculation with all the electrons."}, "notes": ["Sites are numbered by element in the order of the structure's list, and are given only where an element's atoms differ by 0.05 e or more.", "A Bader charge is not an oxidation state: in a salt it's usually smaller, and in an alloy it also counts how the atoms share the space.", "Our own script averages the atoms' charges, and gives any maximum of the density on a bond between two like atoms of a non-metal or metalloid to those atoms.", "The remaining notes are on the crystal's structure and ground state.", "Without a U, the gap in r²SCAN+rVV10 of a compound with moments on an open d shell can be several times too narrow.", "r²SCAN+rVV10 can choose the wrong magnetic order, or give one to a crystal that really has none."], "structure": {"cell": {"a": 10.582, "c": 6.333}, "sites": [["La", "6c", 0.1472, 0.3749, 0], ["Mn", "2a", 0, 0, 0.2834], ["Ga", "2b", "1/3", "2/3", 0.4138], ["Se", "2b", "1/3", "2/3", 0.7867], ["Se", "6c", 0.0923, 0.5734, 0.2699], ["Se", "6c", 0.0955, 0.2395, 0.5421]], "relaxed_in": "r²SCAN+rVV10", "starting_structure": "a measured one from the Crystallography Open Database"}, "values": {"mean_charges_e": {"La": 1.86, "Mn": 1.11, "Ga": 1.08, "Se": -1.11}, "charges_of_unlike_sites_e": {"Se1": -1.06, "Se2": -1.03, "Se3": -1.21}, "mean_basin_volumes_Å3": {"La": 21.6, "Mn": 12.0, "Ga": 13.4, "Se": 31.0}}, "ground_state": {"method": "r²SCAN+rVV10", "program": "our DFT code", "energy_above_hull_meV_per_atom": 0, "magnetic_order": "antiferromagnetic"}, "run_times": {"this_property": ["Our DFT code, r²SCAN+rVV10 single point with Bader charges (24 atoms, 96 k-points, spin-polarised): 2.4 min on 16 vCPUs (AMD EPYC)."]}}